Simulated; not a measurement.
{"material": "amorphous Sc₀.₉P₀.₁O₁.₆ on GaN", "family": "amorphous insulators on GaN and silicon carbide", "design": {"channel": "GaN", "host": "Sc", "guest": "P", "share": 0.1, "nitrogen": 0}, "what": "one cell of amorphous Sc₀.₉P₀.₁O₁.₆", "formula": "Sc36O64P4", "method": "Quenched from the melt with the learned potential PET-MAD, which also gave the vibrations, and relaxed with its cell in r²SCAN (our DFT code). The gap with vibrations is from one snapshot, so its difference from the gap at rest is noisy. A gap is at Γ. It passes over one filled level for every 20 anions, and up to as many empty ones that are spread over fewer than ten atoms. Our DFT code is version 0.2.0, and VASP is version 6.6.1, in our patched build r10. PET-MAD gives forces in two ways, as the gradient of its energy and by a quicker direct prediction, which needn't agree with it. This cell was quenched with the gradient, and the glasses in the method's own check against measurements with the direct forces. The optical permittivity is from r²SCAN in VASP.", "check_against_measurements": {"summary": "Barriers for holes were compared with 18 photoemission values from three groups, mostly of simple oxides on GaN. A change of insulator within one group's values was 0.63 eV off, against 1.03 eV for predicting no change, but among the metal oxides alone it was hardly better than predicting no change. Barriers for electrons failed the same check (1.6 eV off, no better than no change), and oxynitrides, the interface's own dipole and the other properties are unchecked.", "properties": {"barrier for holes": {"bar": "missed, with an error in a change of 0.63 eV, where 0.5 was allowed and predicting no change gives 1.03", "least_change_taken_as_resolved": "0.65 eV"}}, "failed": {"barrier for electrons": "an error in a change of 1.63 eV, against a bar of 0.50 and 1.60 for predicting no change"}}, "known_limit": "Against 12 measured cases on GaN and SiC, ten of this method's conduction edges were within about 0.8 eV, as often high as low. MgO's was about 3 eV too low, and that of an oxide of Al and Ti 1.5 eV too high. So a change in the barrier for electrons between insulators was no better than predicting none.", "caveats": ["By our own rule, a cell is partly crystallised if its cations' strongest Bragg peak is over half a perfect crystal's. Glassy ones have 0.15 to 0.4 of it, and some lie between.", "The hybrid's gaps of these glasses can miss those of real films by about 2 eV either way. Silica's is 9.9 eV against a measured 8.9 (Afanas'ev and Stesmans, 2000), and MgO's barriers on GaN are 2.3 eV for holes and 0.1 for electrons, against a measured 1.2 and 2.8 (Supardan and colleagues, 2019)."], "quench_ps": 14.1, "partly_crystallised": false, "density_g_cm3": 3.514, "optical_permittivity_zz": 3.83, "gap_ev": {"r2scan": 4.422, "hse06": 5.671, "dielectric_dependent_pbe0": 6.551, "dielectric_dependent_pbe0_with_vibrations": 6.358}, "cations": {"P": {"anions_around": 4.0, "median_bond_angstrom": 1.543}, "Sc": {"anions_around": 5.917, "median_bond_angstrom": 2.107}}, "largest_force_left_ev_angstrom": 0.055, "structure_from_learned_potential": {"lattice_angstrom": [[10.964, 0.0, 0.0], [0.0, 10.964, 0.0], [0.0, 0.0, 10.964]], "sites_fractional": [["Sc", 0.2888, 0.7656, 0.2026], ["O", 0.6899, 0.622, 0.1853], ["O", 0.3402, 0.5027, 0.7652], ["Sc", 0.0496, 0.7309, 0.3418], ["Sc", 0.3454, 0.1686, 0.269], ["O", 0.565, 0.6369, 0.4918], ["O", 0.7695, 0.0015, 0.1196], ["Sc", 0.4639, 0.3279, 0.9994], ["O", 0.8133, 0.8012, 0.9815], ["O", 0.3303, 0.8809, 0.0657], ["O", 0.1664, 0.7703, 0.844], ["Sc", 0.0731, 0.9737, 0.1588], ["O", 0.7022, 0.4503, 0.447], ["O", 0.0144, 0.4567, 0.6603], ["Sc", 0.0187, 0.2758, 0.6032], ["P", 0.1155, 0.8985, 0.8461], ["Sc", 0.5639, 0.1043, 0.8078], ["O", 0.4133, 0.1933, 0.4541], ["Sc", 0.5919, 0.0464, 0.1287], ["Sc", 0.1732, 0.5744, 0.6604], ["O", 0.0599, 0.402, 0.1806], ["Sc", 0.2914, 0.3249, 0.4683], ["Sc", 0.771, 0.8073, 0.167], ["O", 0.4063, 0.7204, 0.8612], ["O", 0.2089, 0.2678, 0.6526], ["O", 0.5463, 0.9075, 0.5084], ["O", 0.7305, 0.845, 0.3519], ["Sc", 0.1062, 0.0196, 0.4391], ["O", 0.0715, 0.3122, 0.9032], ["O", 0.0266, 0.9217, 0.7429], ["O", 0.8239, 0.6696, 0.573], ["O", 0.3046, 0.3502, 0.2753], ["Sc", 0.4855, 0.8178, 0.9905], ["Sc", 0.6845, 0.7826, 0.5578], ["O", 0.2204, 0.6209, 0.3054], ["Sc", 0.3267, 0.0626, 0.0034], ["O", 0.8447, 0.312, 0.2519], ["O", 0.7419, 0.0438, 0.8267], ["Sc", 0.8154, 0.0978, 0.6601], ["P", 0.5824, 0.4958, 0.5024], ["O", 0.9623, 0.8007, 0.1769], ["P", 0.5812, 0.5916, 0.1008], ["Sc", 0.5515, 0.0968, 0.5088], ["Sc", 0.3523, 0.6093, 0.4364], ["Sc", 0.8894, 0.4798, 0.189], ["O", 0.2151, 0.9985, 0.8504], ["Sc", 0.9292, 0.5349, 0.508], ["O", 0.2138, 0.0999, 0.1429], ["O", 0.9338, 0.5885, 0.3292], ["Sc", 0.952, 0.7916, 0.6251], ["Sc", 0.5424, 0.864, 0.3262], ["Sc", 0.2772, 0.1045, 0.7039], ["Sc", 0.2706, 0.617, 0.9247], ["O", 0.1673, 0.8814, 0.2843], ["O", 0.4386, 0.0301, 0.6799], ["O", 0.9553, 0.1357, 0.9952], ["O", 0.2288, 0.9801, 0.5695], ["O", 0.34, 0.699, 0.6064], ["O", 0.916, 0.5543, 0.0216], ["O", 0.341, 0.2061, 0.871], ["O", 0.9616, 0.1064, 0.5256], ["O", 0.9892, 0.8694, 0.4501], ["O", 0.511, 0.001, 0.9583], ["O", 0.9341, 0.6876, 0.8068], ["O", 0.241, 0.4897, 0.5186], ["O", 0.721, 0.1211, 0.4296], ["O", 0.8275, 0.292, 0.6194], ["Sc", 0.7006, 0.3509, 0.7487], ["O", 0.5855, 0.8594, 0.146], ["O", 0.576, 0.4642, 0.6398], ["Sc", 0.238, 0.3631, 0.8347], ["Sc", 0.8451, 0.9824, 0.9579], ["O", 0.9771, 0.3513, 0.4391], ["O", 0.9828, 0.0649, 0.2844], ["O", 0.7631, 0.5099, 0.8006], ["O", 0.177, 0.6583, 0.0784], ["O", 0.5008, 0.0366, 0.2914], ["O", 0.584, 0.2774, 0.874], ["O", 0.1758, 0.1875, 0.3911], ["O", 0.0641, 0.667, 0.539], ["O", 0.3823, 0.789, 0.3739], ["O", 0.3082, 0.4366, 0.0041], ["Sc", 0.2196, 0.4776, 0.1734], ["Sc", 0.0286, 0.2551, 0.2825], ["O", 0.4495, 0.1822, 0.1071], ["O", 0.6078, 0.6529, 0.9756], ["O", 0.9751, 0.1595, 0.7658], ["O", 0.8515, 0.3119, 0.8808], ["Sc", 0.9983, 0.7129, 0.9988], ["O", 0.8028, 0.9217, 0.5924], ["Sc", 0.9469, 0.4897, 0.8423], ["Sc", 0.8445, 0.9832, 0.4063], ["Sc", 0.4708, 0.6265, 0.7219], ["P", 0.9623, 0.2262, 0.8903], ["O", 0.622, 0.7418, 0.7258], ["O", 0.4556, 0.6511, 0.1392], ["O", 0.0427, 0.9101, 0.97], ["O", 0.6358, 0.1727, 0.6538], ["Sc", 0.795, 0.2878, 0.4259], ["O", 0.5669, 0.454, 0.0886], ["O", 0.1315, 0.5329, 0.8445], ["Sc", 0.3737, 0.8739, 0.5632], ["Sc", 0.7504, 0.6821, 0.8437], ["O", 0.4673, 0.4491, 0.4369]]}, "structure_after_r2scan": {"lattice_angstrom": [[11.068, 0.237, 0.012], [0.237, 10.938, -0.058], [0.012, -0.058, 10.803]], "sites_fractional": [["Sc", 0.2905, 0.7656, 0.2028], ["O", 0.6982, 0.6158, 0.1896], ["O", 0.3391, 0.5008, 0.7681], ["Sc", 0.0507, 0.729, 0.3387], ["Sc", 0.3408, 0.1649, 0.2721], ["O", 0.5736, 0.646, 0.4906], ["O", 0.7676, 0.0042, 0.1291], ["Sc", 0.4647, 0.3306, 0.0094], ["O", 0.8139, 0.8071, 0.9783], ["O", 0.3359, 0.8812, 0.0681], ["O", 0.1699, 0.7645, 0.8322], ["Sc", 0.0738, 0.9747, 0.1545], ["O", 0.72, 0.4604, 0.4484], ["O", 0.0135, 0.4568, 0.6587], ["Sc", 0.0119, 0.2728, 0.6074], ["P", 0.1178, 0.8951, 0.8395], ["Sc", 0.5579, 0.1098, 0.8072], ["O", 0.4069, 0.1972, 0.4568], ["Sc", 0.5885, 0.0433, 0.1321], ["Sc", 0.1691, 0.5763, 0.662], ["O", 0.0554, 0.4026, 0.1763], ["Sc", 0.2725, 0.318, 0.4731], ["Sc", 0.7754, 0.8035, 0.1662], ["O", 0.408, 0.7098, 0.8706], ["O", 0.2017, 0.2668, 0.6553], ["O", 0.5447, 0.9076, 0.5049], ["O", 0.7307, 0.8451, 0.3507], ["Sc", 0.1009, 0.0154, 0.4383], ["O", 0.0719, 0.3091, 0.9032], ["O", 0.031, 0.9213, 0.7343], ["O", 0.8231, 0.6733, 0.5778], ["O", 0.2932, 0.3483, 0.2809], ["Sc", 0.491, 0.8167, 0.9879], ["Sc", 0.6825, 0.7888, 0.5635], ["O", 0.2226, 0.6212, 0.3065], ["Sc", 0.3266, 0.0616, 0.0025], ["O", 0.8474, 0.3138, 0.2493], ["O", 0.7404, 0.0516, 0.834], ["Sc", 0.813, 0.0975, 0.6636], ["P", 0.5944, 0.5046, 0.4955], ["O", 0.9635, 0.8047, 0.1742], ["P", 0.5879, 0.5908, 0.1065], ["Sc", 0.5496, 0.0967, 0.5041], ["Sc", 0.3568, 0.6045, 0.4342], ["Sc", 0.8825, 0.4828, 0.187], ["O", 0.2155, 0.9921, 0.8484], ["Sc", 0.9251, 0.5352, 0.5049], ["O", 0.2103, 0.1, 0.1422], ["O", 0.9349, 0.5918, 0.3252], ["Sc", 0.9489, 0.7932, 0.6225], ["Sc", 0.5432, 0.8528, 0.323], ["Sc", 0.2764, 0.1012, 0.7034], ["Sc", 0.2717, 0.6129, 0.9251], ["O", 0.1653, 0.8814, 0.2843], ["O", 0.4394, 0.032, 0.6773], ["O", 0.9593, 0.1365, 0.0029], ["O", 0.2289, 0.9799, 0.5671], ["O", 0.3439, 0.6986, 0.6065], ["O", 0.9136, 0.561, 0.0207], ["O", 0.3421, 0.2005, 0.8684], ["O", 0.9534, 0.1075, 0.5236], ["O", 0.986, 0.8695, 0.4478], ["O", 0.5105, 0.9996, 0.9565], ["O", 0.9357, 0.6871, 0.8049], ["O", 0.2523, 0.4903, 0.5232], ["O", 0.7159, 0.1254, 0.4208], ["O", 0.8238, 0.292, 0.6232], ["Sc", 0.6991, 0.3543, 0.7522], ["O", 0.5923, 0.8576, 0.1419], ["O", 0.58, 0.4685, 0.6337], ["Sc", 0.2378, 0.361, 0.8349], ["Sc", 0.8439, 0.9877, 0.9646], ["O", 0.9777, 0.3482, 0.4398], ["O", 0.9805, 0.0657, 0.2817], ["O", 0.7652, 0.5116, 0.7978], ["O", 0.1769, 0.6623, 0.0793], ["O", 0.4955, 0.0305, 0.2941], ["O", 0.5779, 0.2836, 0.8744], ["O", 0.1708, 0.1803, 0.3909], ["O", 0.0613, 0.6638, 0.5354], ["O", 0.3821, 0.7878, 0.3748], ["O", 0.3071, 0.4351, 0.009], ["Sc", 0.2115, 0.4765, 0.1757], ["Sc", 0.0284, 0.2541, 0.275], ["O", 0.4452, 0.1812, 0.1105], ["O", 0.6148, 0.6505, 0.9801], ["O", 0.9735, 0.1566, 0.77], ["O", 0.8524, 0.3144, 0.8892], ["Sc", 0.0005, 0.7127, 0.9943], ["O", 0.7996, 0.9252, 0.5924], ["Sc", 0.9472, 0.4879, 0.8423], ["Sc", 0.8409, 0.9848, 0.3972], ["Sc", 0.4705, 0.6231, 0.7231], ["P", 0.9638, 0.2259, 0.8958], ["O", 0.6154, 0.746, 0.7324], ["O", 0.4666, 0.6567, 0.1513], ["O", 0.0441, 0.9066, 0.9644], ["O", 0.6344, 0.1711, 0.6526], ["Sc", 0.7982, 0.2851, 0.4245], ["O", 0.5708, 0.4541, 0.0935], ["O", 0.1296, 0.5303, 0.8487], ["Sc", 0.3749, 0.8712, 0.5573], ["Sc", 0.7518, 0.6848, 0.843], ["O", 0.4899, 0.4579, 0.4191]]}, "run_times": ["r²SCAN and HSE06 on the channel's crystal in our DFT code (4 atoms): 11 s on 16 vCPUs (Intel Xeon).", "melt and quench of the insulator on the channel with PET-MAD, 10 runs (286 atoms): 876 to 4,459 s each on 16 vCPUs (AMD EPYC, Intel Xeon).", "r²SCAN relaxation of the stack in our DFT code, 10 runs (376 atoms): 408 to 824 s each on 16 vCPUs (AMD EPYC, Intel Xeon).", "melt, quench and vibrations of the glass with PET-MAD, on its energy's gradient, 6 runs (104 atoms): 3,085 to 3,233 s each on 4 vCPUs (AMD EPYC).", "r²SCAN relaxation of the glass in our DFT code, 6 runs (104 atoms): 100 to 239 s each on 16 vCPUs (AMD EPYC).", "levels of the glass in our DFT code, once with HSE06 and twice with dielectric-dependent PBE0, 6 runs (104 atoms): 228 to 340 s each on 16 vCPUs (AMD EPYC, Intel Xeon)."]}